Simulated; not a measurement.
{"material": "amorphous Ge₆₀Bi₃₄Si₆ oxide", "family": "optical oxide films and glasses", "design": {"base": "Ge", "second": "Si", "second_percent": 6, "third": "Bi", "third_percent": 34, "fourth": null, "fourth_percent": 0}, "nominal_atomic_percent": {"Bi": 12.01, "Ge": 21.2, "O": 64.66, "Si": 2.12}, "method": "One cell of this glass, which learned potentials quenched from the melt and DFT then relaxed. One cell's values scatter about the glass's. Springs kept the hot anions from pairing. So fast a quench leaves more disorder than a real glass has, and the composition may really crystallise or unmix. VASP then calculated the cells in r²SCAN+rVV10 at one k-point, without spin. A cell counts as relaxed if no force is over 0.15 eV/Å. A learned potential proposes how the ions follow a strain or a field, and directions in which it slides are pinned. That can leave one cell's modulus a fifth too high. The moduli are Voigt's averages, an upper bound. Neighbours are counted within 1.32 times the cation's usual distance to its three nearest anions, and their means are over the cations. The mean bond length averages each kind of bond's median. The formation energy is from the elements' crystals and molecules, whose runs had their own cutoff and k-meshes, with no correction. The electrons' responses are plain r²SCAN's. The spectrum is of independent electrons on a finer mesh, with the empty bands raised by HSE06's shift. Tauc's line is fitted where α is 30,000 to 200,000 per cm, and no gap is given where it ends well below the cells' lowest transitions. The index is at 633 nm, from ε∞ in a finite field, with that spectrum's dispersion.", "check_against_measurements": {"summary": "Against measurements on dense films and bulk glasses of oxides and oxynitrides, this method's mean error, and its root-mean-square error in a change, were: density 1% low and 5% (45 cases); Young's modulus 18% low and 21% (29 cases); index 1% high and 3% (34 cases); dielectric constant κ 3% low and 37% (76 cases); Tauc gap 13% low and 23% (31 cases, and 1 with no value). Over amorphous materials of all sorts, they were 1% high and 2% for 50 bond lengths, and 1% high and 13% for 53 coordination numbers. No formation energy or thermal conductivity was compared.", "properties": {"density": {"bar": "met", "least_change_taken_as_resolved": "12%"}, "Young's modulus": {"bar": "missed, with an error in a change of 21% (23% among films), against a bar of 11% and 64% for predicting no change", "least_change_taken_as_resolved": "26%"}, "refractive index": {"bar": "missed, with an error in a change of 4.1% among films, against a bar of 3.5% and 19% for predicting no change", "least_change_taken_as_resolved": "7%"}, "dielectric constant κ": {"bar": "missed, with an error in a change of 37% (45% among films), against a bar of 15% and 90% for predicting no change", "least_change_taken_as_resolved": "57%"}, "Tauc gap": {"bar": "missed, with an error in a change of 23%, against a bar of 9% and 39% for predicting no change", "least_change_taken_as_resolved": "26%"}, "mean bond length": {"bar": "missed, with an error in a change of 2.7% among films, against a bar of 2% and 22% for predicting no change", "least_change_taken_as_resolved": "4%"}, "mean coordination number": {"bar": "missed, with an error in a change of 13% (15% among films), against a bar of 10% and 69% for predicting no change", "least_change_taken_as_resolved": "17%"}}}, "atoms_in_the_cell": {"Bi": 12, "Ge": 21, "O": 64, "Si": 2}, "density_g_per_cm3": 5.948, "youngs_modulus_gpa": 59.24, "mean_coordination": 4.571, "mean_bond_length_angstrom": 1.981, "formation_energy_ev_per_atom": -1.719, "bulk_modulus_gpa": 36.641, "shear_modulus_gpa": 24.071, "failures": [], "structure_from_the_learned_potential": {"cubic_cell_side_angstrom": 11.618, "positions_angstrom": {"Bi": [[8.537, 11.098, 4.766], [6.785, 2.891, 10.159], [9.237, 8.818, 0.956], [6.196, 6.422, 11.549], [4.299, 9.98, 5.454], [9.005, 5.415, 6.0], [0.227, 0.264, 6.77], [2.656, 5.163, 6.261], [10.291, 3.37, 8.979], [3.055, 10.404, 10.769], [6.205, 3.536, 3.784], [9.951, 5.609, 1.186]], "Ge": [[9.309, 2.659, 3.255], [1.07, 8.782, 5.904], [2.162, 7.662, 8.661], [0.158, 11.0, 1.121], [3.195, 5.188, 10.364], [4.18, 0.031, 2.619], [7.161, 5.912, 8.642], [2.037, 1.969, 1.504], [0.186, 7.904, 2.762], [6.59, 10.647, 9.5], [3.297, 8.678, 1.863], [1.817, 5.252, 1.675], [10.078, 8.286, 7.523], [9.3, 1.402, 0.395], [10.915, 6.809, 10.105], [6.856, 11.021, 0.992], [8.385, 1.036, 7.829], [7.073, 8.73, 7.034], [4.298, 0.841, 8.193], [1.98, 2.291, 9.934], [5.616, 3.618, 6.927]], "O": [[6.613, 7.214, 9.681], [9.823, 7.903, 9.228], [1.758, 7.91, 1.924], [6.943, 3.608, 5.778], [4.283, 3.776, 5.81], [2.571, 3.849, 9.381], [7.84, 2.661, 8.314], [8.703, 5.241, 8.091], [10.447, 5.176, 10.509], [9.888, 2.519, 1.594], [10.31, 6.98, 6.442], [2.103, 7.648, 6.873], [3.383, 5.405, 2.415], [2.495, 9.288, 9.089], [5.73, 5.571, 3.545], [7.598, 0.969, 0.647], [3.409, 1.602, 2.546], [7.992, 0.01, 9.234], [5.186, 11.507, 1.188], [1.386, 3.54, 1.749], [10.63, 4.076, 6.485], [7.61, 0.441, 6.424], [6.126, 9.485, 8.315], [4.258, 11.596, 6.752], [10.773, 3.065, 4.072], [8.234, 6.887, 0.719], [7.675, 10.039, 2.136], [10.509, 11.51, 5.251], [3.524, 6.445, 4.877], [1.98, 5.622, 11.574], [5.2, 2.334, 8.095], [10.211, 11.528, 0.408], [8.739, 9.351, 7.104], [1.857, 10.278, 5.609], [8.221, 4.056, 3.234], [2.674, 1.767, 11.484], [11.503, 9.25, 7.17], [4.456, 7.818, 2.863], [5.812, 4.826, 8.173], [1.199, 4.49, 4.935], [6.818, 10.02, 11.123], [3.844, 8.697, 0.22], [7.149, 6.989, 7.09], [1.062, 10.33, 11.439], [0.36, 5.963, 2.359], [10.103, 1.269, 7.881], [10.945, 7.374, 0.139], [0.528, 7.935, 4.488], [7.376, 4.897, 10.388], [4.721, 4.752, 11.028], [10.033, 7.532, 2.569], [2.675, 1.066, 8.843], [0.283, 2.2, 9.967], [0.799, 2.166, 6.055], [0.808, 0.796, 1.906], [6.404, 9.335, 5.577], [8.292, 1.341, 3.705], [11.249, 9.691, 2.187], [3.013, 10.332, 2.437], [3.382, 6.516, 9.198], [9.027, 2.443, 10.634], [5.044, 11.427, 4.08], [5.16, 0.083, 9.561], [0.698, 6.806, 9.082]], "Si": [[4.276, 6.284, 3.47], [0.05, 3.421, 5.384]]}}, "structure_relaxed_by_dft": {"cubic_cell_side_angstrom": 11.259, "positions_angstrom": {"Bi": [[8.448, 10.591, 4.361], [6.276, 2.714, 9.987], [8.664, 8.548, 0.922], [5.655, 6.27, 11.133], [4.277, 9.529, 5.619], [8.776, 5.461, 5.617], [0.163, 0.409, 6.664], [2.971, 4.702, 6.115], [10.062, 3.712, 8.531], [3.067, 10.049, 10.52], [6.226, 3.309, 3.601], [9.298, 5.331, 1.291]], "Ge": [[9.372, 2.485, 2.931], [1.171, 8.206, 5.62], [2.306, 7.308, 8.436], [0.051, 10.56, 1.035], [2.871, 4.804, 10.232], [4.037, 0.073, 2.686], [6.909, 5.721, 8.361], [1.786, 1.85, 1.795], [11.155, 7.568, 2.704], [6.337, 10.445, 9.117], [3.164, 8.32, 1.877], [1.695, 5.188, 1.884], [10.038, 8.153, 7.465], [9.387, 1.541, 11.096], [10.678, 6.834, 10.037], [6.695, 11.078, 0.944], [8.012, 1.047, 7.345], [7.127, 8.569, 6.685], [3.787, 1.019, 7.902], [1.514, 1.979, 10.008], [5.747, 3.349, 6.697]], "O": [[6.368, 7.105, 9.334], [9.757, 8.121, 9.214], [1.684, 7.501, 2.269], [7.123, 3.585, 5.499], [4.591, 3.343, 5.302], [1.791, 3.624, 9.452], [6.835, 2.334, 7.798], [8.318, 4.747, 7.705], [9.921, 5.261, 10.143], [9.777, 2.609, 1.201], [10.186, 6.56, 6.857], [2.111, 7.05, 6.669], [3.31, 5.195, 2.557], [2.831, 8.926, 8.693], [5.83, 5.361, 3.183], [7.529, 1.231, 0.315], [3.091, 1.539, 2.918], [7.824, 0.043, 8.817], [5.137, 0.516, 1.365], [1.307, 3.477, 1.597], [10.322, 4.024, 5.96], [7.33, 0.334, 5.942], [5.986, 9.329, 7.829], [3.546, 0.115, 6.485], [10.899, 2.691, 3.743], [7.58, 6.659, 0.763], [7.352, 9.982, 2.104], [10.384, 11.244, 4.972], [3.941, 6.176, 4.966], [1.92, 5.663, 0.183], [4.333, 2.668, 7.845], [9.775, 11.099, 0.274], [8.773, 9.229, 6.85], [2.243, 9.296, 4.821], [8.391, 3.981, 3.085], [2.41, 1.433, 0.162], [0.256, 9.004, 6.953], [4.444, 7.621, 2.847], [5.561, 4.882, 7.55], [1.448, 4.411, 4.655], [6.388, 9.934, 10.801], [3.632, 8.162, 0.199], [7.295, 6.853, 6.925], [1.012, 9.874, 11.027], [0.092, 5.683, 2.474], [9.655, 1.593, 7.383], [10.605, 7.271, 0.451], [11.246, 7.607, 4.493], [6.895, 4.746, 10.02], [4.37, 4.141, 10.8], [9.332, 7.253, 2.621], [2.237, 0.892, 8.804], [11.044, 1.804, 10.088], [0.999, 2.28, 6.066], [0.525, 0.662, 2.035], [6.571, 8.927, 5.115], [8.223, 1.246, 3.301], [10.726, 9.332, 2.173], [2.979, 10.089, 1.975], [3.373, 6.017, 9.014], [8.638, 2.613, 9.859], [4.9, 10.815, 4.054], [4.935, 0.285, 9.106], [0.818, 6.657, 9.05]], "Si": [[4.393, 6.069, 3.431], [0.27, 3.363, 5.091]]}}, "run_times": ["melt and quench on the learned potential PET-MAD-S 1.6 (with VASP's single points, to correct its pressure), 6 runs (99 atoms): 3,574 to 11,416 s each on 4 vCPUs (AMD EPYC, Intel Xeon).", "r²SCAN+rVV10 relaxation in VASP, 6 runs (99 atoms): 1,096 to 3,028 s each on 16 vCPUs (AMD EPYC, Intel Xeon).", "r²SCAN response to a field in VASP, 4 runs (99 atoms): 1,212 to 4,879 s each on 16 vCPUs (AMD EPYC, Intel Xeon).", "r²SCAN response to a field in VASP (again, by damped steps, as the Born charges had missed their sum rule), with no result: 6,289 s on 16 vCPUs (AMD EPYC).", "r²SCAN+rVV10 elastic constants in VASP, with no result: 2,558 s on 16 vCPUs (Intel Xeon).", "HSE06 levels in VASP, 4 runs (99 atoms): 268 to 657 s each on 16 vCPUs (AMD EPYC, Intel Xeon).", "r²SCAN optical spectrum in VASP, 4 runs (99 atoms): 629 to 1,458 s each on 16 vCPUs (AMD EPYC, Intel Xeon).", "r²SCAN response to a field in VASP (again, by damped steps, as the Born charges had missed their sum rule), 3 runs (99 atoms): 1,740 to 3,308 s each on 16 vCPUs (AMD EPYC, Intel Xeon).", "r²SCAN+rVV10 force constants in VASP, 3 runs (99 atoms): 876 to 1,804 s each on 16 vCPUs (AMD EPYC, Intel Xeon).", "r²SCAN+rVV10 elastic constants in VASP, 5 runs (99 atoms): 1,409 to 2,586 s each on 16 vCPUs (AMD EPYC, Intel Xeon)."]}